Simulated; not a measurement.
{"subject": "Diffusion of Sb in place of Si, with one Si vacancy, at charge 0, along the Σ3 (111)[1-10] symmetric tilt boundary of Si (diamond)", "series": ["Vacancies, alone or with a guest, diffusing along the Σ3 (111)[1-10] symmetric tilt boundary of Si (diamond), in which the moving element or its charge changes", "Diffusion of Sb in place of Si, with one Si vacancy, at charge 0, along grain boundaries of Si (diamond), in which the boundary changes"], "method": "Plane-wave PAW r²SCAN, at a cutoff of 300 eV, with no spin–orbit coupling, zero-point energy, tunnelling or entropy. The periodic cell has 180 sites and one defect, 11.5 Å from its images. Its size is fixed, as are the atoms at its second boundary, 15.7 Å away. The perfect crystal's cell has 216 sites, and meshes that are about as dense. A learned potential proposed the defect's forms and the hops between them, some of several atoms at once, within about 4.5 Å of the boundary. An optimiser of ours then relaxed on r²SCAN's forces the forms that might be lowest, and the forms and saddles of the lowest routes, aiming at 0.03 eV/Å, on 4 k-points and with a Gaussian smearing of 0.01 eV. It passed by those of the host's hops that the potential, corrected by the case's DFT results, put about 0.3 eV or more under their route's top. Hops in which atoms pass from site to site in a ring round the cell were left out. Each relaxed hop was traced from end to end, in steps that move no atom by more than about 0.7 Å, so a short one may have no points but its ends and its top. No frequencies were calculated. Each energy is a single point on 4 k-points, with a search for lower electronic states, extrapolated from a smearing of 0.01 eV. In the hybrids that search is the program's lighter one. The other methods are such single points on r²SCAN's deciding structures, on 4 k-points, scaled to their own volume of Si: HSE06 (300 eV, lengths × 0.999), DD-PBE0 (300 eV, lengths × 1.0024) and PBEsol (300 eV, lengths × 0.9978). Lengths, charges and moments are r²SCAN's. DD-PBE0 is a dielectric-dependent hybrid, whose share of exact exchange, 0.085, is one over r²SCAN's electronic permittivity of the host. Levels are means over the k-points, counted from the perfect crystal's valence edge. One with little share near the defect is the host's. A route is a chain of hops that carries Sb on without end, at least partly along the named direction, and its migration barrier is its highest point over that defect's lowest form. A guest and its vacancy or extra atom travel together, within about half the cell's width, so routes on which they part are left out. Each migration barrier counts from the lowest state in its own cell, so where the boundary binds the mover it can have a higher one than the crystal and still carry more.", "known_errors": "In random cases with a gap, a second search, twice as hard and on another potential, changed the easiest direction's value by 0.14 eV on average (10% of the mean value), and by over 0.1 eV in 2 of 12, and the other direction's by 0.05 eV on average (3% of the mean value), and by over 0.1 eV in 1 of 10. In tests, mostly of metals' grain boundaries, a new search in a cell of about twice the area changed the easiest direction's value by 0.15 eV on average (8% of the mean value), and by over 0.1 eV in 7 of 12, and the other direction's by 0.13 eV on average (6% of the mean value), and by over 0.1 eV in 3 of 11. One ordered boundary or interface at 0 K isn't a real one, which is more disordered and has many routes.", "lab_check": "Too few measurements could be compared to pass or fail our migration barriers in semiconductors. The mean error of r²SCAN was 1.39 eV for 5 activation energies of guests in polycrystalline Si, two of them of one guest (51% of their size, with 4 of ours too low). A dopant's measured one includes the cost of forming the defect that carries it, which a migration barrier doesn't. Counted instead from the dopant on its site, as we did only afterwards, As's two values are 30 and 33% too low.", "clean_boundary": {"method": "r²SCAN", "crystal": "diamond", "sigma": 3, "disorientation_deg": 60.0, "energy_J_m2": 0.018, "excess_volume_A": 0.02, "roomiest_hole_radius_A": 2.52, "roomiest_hole_radius_in_the_bulk_A": 2.36, "repeat_in_coincidence_cells": 1, "found_by": "A search of 1,403 trials on interatomic potentials, ranked by the learned PET-MAD, varied the grains' slide, the boundary's number of atoms and its repeat, at the crystal's composition. r²SCAN relaxed the lowest candidates, and this is the lowest of those that ended soundly, or the simplest that ties with it."}, "gap_of_the_perfect_crystal_eV": {"r²SCAN": 0.77, "HSE06": 1.13, "DD-PBE0": 0.99, "PBEsol": 0.47}, "in_the_perfect_crystal": [{"defect": "Sb in place of Si, with one Si vacancy", "searched": {"PET-MAD": {"starts": 17, "forms": 6, "paths": 23}, "r²SCAN": {"forms": 4, "paths": 3, "further_tops_looked_at": 12}}, "forms": [{"form": "A", "Sb": {"neighbours_A": {"Si": [2.58, 2.58, 2.6]}, "next_atom_beyond_those_A": 3.44, "Voronoi_volume_A3": 25.8, "from_the_nearest_Si_site_A": 0.34, "Bader_charge_e": -0.14, "moment_muB": 0.04}, "emptiest_Si_site_before_it_was_emptied": {"neighbours_A": {"Si": [2.36, 2.36, 2.36, 2.36]}, "next_atom_beyond_those_A": 3.85, "Voronoi_volume_A3": 20.2}, "nearest_atom_to_that_site_now_A": 2.02, "Sb_to_that_A": 2.02, "levels": {"r²SCAN": {"highest_filled": {"eV": 0.05, "share_near_the_defect": 0.32}, "lowest_empty": {"eV": 0.63, "share_near_the_defect": 0.39}, "cell_moment_muB": 1.0}, "HSE06": {"highest_filled": {"eV": 0.11, "share_near_the_defect": 0.35}, "lowest_empty": {"eV": 0.97, "share_near_the_defect": 0.41}, "cell_moment_muB": 1.0}}, "over_the_lowest_form_eV": {"r²SCAN": 0.0}}, {"form": "B", "Sb": {"neighbours_A": {"Si": [2.84, 2.84, 2.84, 2.9, 2.94, 2.94]}, "next_atom_beyond_those_A": 4.02, "Voronoi_volume_A3": 24.0, "from_the_nearest_Si_site_A": 1.11, "Bader_charge_e": 0.1, "moment_muB": 0.03}, "emptiest_Si_site_before_it_was_emptied": {"neighbours_A": {"Si": [2.36, 2.36, 2.36, 2.36]}, "next_atom_beyond_those_A": 3.85, "Voronoi_volume_A3": 20.2}, "nearest_atom_to_that_site_now_A": 1.25, "Sb_to_that_A": 1.25, "levels": {"r²SCAN": {"highest_filled": {"eV": 0.13, "share_near_the_defect": 0.37}, "lowest_empty": {"eV": 0.45, "share_near_the_defect": 0.46}, "cell_moment_muB": 1.0}}, "over_the_lowest_form_eV": {"r²SCAN": 0.06}}, {"form": "C", "Sb": {"neighbours_A": {"Si": [2.56, 2.57, 2.57, 2.57]}, "next_atom_beyond_those_A": 3.84, "Voronoi_volume_A3": 24.4, "from_the_nearest_Si_site_A": 0.06, "Bader_charge_e": -0.4, "moment_muB": 0.0}, "emptiest_Si_site_before_it_was_emptied": {"neighbours_A": {"Si": [2.36, 2.36, 2.36, 2.36]}, "next_atom_beyond_those_A": 3.85, "Voronoi_volume_A3": 20.2}, "nearest_atom_to_that_site_now_A": 1.74, "Sb_to_that_A": 4.46, "levels": {"r²SCAN": {"highest_filled": {"eV": 0.17, "share_near_the_defect": 0.35}, "lowest_empty": {"eV": 0.7, "share_near_the_defect": 0.36}, "cell_moment_muB": 1.0}}, "over_the_lowest_form_eV": {"r²SCAN": 1.17}}], "main_hops": [{"hop": 1, "between_forms": ["A", "A"], "atoms_that_move_A": [["Sb", 1.68]], "Sb_at_the_top": {"neighbours_A": {"Si": [2.79, 2.79, 2.8, 2.96, 3.01, 3.02]}, "next_atom_beyond_those_A": 4.0, "Voronoi_volume_A3": 24.1, "Bader_charge_e": 0.09, "moment_muB": -0.04}, "levels": {"r²SCAN": {"highest_filled": {"eV": 0.11, "share_near_the_defect": 0.38}, "lowest_empty": {"eV": 0.49, "share_near_the_defect": 0.46}, "cell_moment_muB": -1.0}}, "top_over_its_two_ends_eV": {"r²SCAN": [0.07, 0.07]}, "top_over_the_lowest_form_eV": {"r²SCAN": 0.07}}, {"hop": 2, "between_forms": ["A", "C"], "atoms_that_move_A": [["Si", 2.04], ["Si", 1.94]], "Si_at_the_top": {"neighbours_A": {"Si": [2.62, 2.63, 2.66, 2.67, 2.71, 2.86]}, "next_atom_beyond_those_A": 3.91, "Voronoi_volume_A3": 19.8, "Bader_charge_e": 0.22, "moment_muB": 0.03}, "levels": {"r²SCAN": {"highest_filled": {"eV": 0.12, "share_near_the_defect": 0.47}, "lowest_empty": {"eV": 0.32, "share_near_the_defect": 0.46}, "cell_moment_muB": 1.0}, "HSE06": {"highest_filled": {"eV": 0.19, "share_near_the_defect": 0.49}, "lowest_empty": {"eV": 0.57, "share_near_the_defect": 0.5}, "cell_moment_muB": 1.0}}, "top_over_its_two_ends_eV": {"r²SCAN": [1.23, 0.06]}, "top_over_the_lowest_form_eV": {"r²SCAN": 1.23}}], "lowest_route_in_any_direction": {"hops_in_a_repeat": 12, "repeat_A": 3.85, "highest_hop": 2, "migration_barrier_eV": {"r²SCAN": 1.23, "HSE06": 1.25, "DD-PBE0": 1.15, "PBEsol": 0.88}}}], "at_the_boundary": [{"defect": "Sb in place of Si, with one Si vacancy", "searched": {"PET-MAD": {"starts": 50, "forms": 18, "paths": 31}, "r²SCAN": {"forms": 7, "paths": 2, "further_tops_looked_at": 3}}, "forms": [{"form": "A", "Sb": {"height_A": 1.26, "neighbours_A": {"Si": [2.58, 2.58, 2.63]}, "next_atom_beyond_those_A": 3.39, "Voronoi_volume_A3": 25.9, "from_the_nearest_Si_site_A": 0.34, "Bader_charge_e": -0.13, "moment_muB": 0.0}, "emptiest_Si_site_before_it_was_emptied": {"height_A": 1.98, "neighbours_A": {"Si": [2.36, 2.36, 2.36, 2.36]}, "next_atom_beyond_those_A": 3.85, "Voronoi_volume_A3": 20.0}, "nearest_atom_to_that_site_now_A": 1.96, "Sb_to_that_A": 2.04, "levels": {"r²SCAN": {"highest_filled": {"eV": 0.3, "share_near_the_defect": 0.49}, "lowest_empty": {"eV": 0.74, "share_near_the_defect": 0.41}}, "HSE06": {"highest_filled": {"eV": 0.15, "share_near_the_defect": 0.45}, "lowest_empty": {"eV": 0.87, "share_near_the_defect": 0.46}, "cell_moment_muB": 1.0}}, "over_the_lowest_form_eV": {"r²SCAN": 0.0}}, {"form": "B", "Sb": {"height_A": 1.6, "neighbours_A": {"Si": [2.79, 2.8, 2.84, 2.85, 3.03, 3.03]}, "next_atom_beyond_those_A": 3.89, "Voronoi_volume_A3": 24.0, "from_the_nearest_Si_site_A": 1.05, "Bader_charge_e": 0.1, "moment_muB": 0.0}, "emptiest_Si_site_before_it_was_emptied": {"height_A": 1.98, "neighbours_A": {"Si": [2.36, 2.36, 2.36, 2.36]}, "next_atom_beyond_those_A": 3.85, "Voronoi_volume_A3": 20.0}, "nearest_atom_to_that_site_now_A": 1.31, "Sb_to_that_A": 1.31, "levels": {"r²SCAN": {"highest_filled": {"eV": 0.27, "share_near_the_defect": 0.46}, "lowest_empty": {"eV": 0.58, "share_near_the_defect": 0.49}}, "HSE06": {"highest_filled": {"eV": 0.45, "share_near_the_defect": 0.49}, "lowest_empty": {"eV": 0.85, "share_near_the_defect": 0.51}}}, "over_the_lowest_form_eV": {"r²SCAN": 0.01}}, {"form": "C", "Sb": {"height_A": 1.92, "neighbours_A": {"Si": [2.57, 2.58, 2.65]}, "next_atom_beyond_those_A": 3.4, "Voronoi_volume_A3": 25.4, "from_the_nearest_Si_site_A": 0.38, "Bader_charge_e": -0.11, "moment_muB": 0.0}, "emptiest_Si_site_before_it_was_emptied": {"height_A": 1.19, "neighbours_A": {"Si": [2.36, 2.36, 2.36, 2.38]}, "next_atom_beyond_those_A": 3.85, "Voronoi_volume_A3": 20.5}, "nearest_atom_to_that_site_now_A": 2.0, "Sb_to_that_A": 2.0, "levels": {"r²SCAN": {"highest_filled": {"eV": 0.32, "share_near_the_defect": 0.48}, "lowest_empty": {"eV": 0.71, "share_near_the_defect": 0.44}}}, "over_the_lowest_form_eV": {"r²SCAN": 0.09}}, {"form": "D", "Sb": {"height_A": 1.93, "neighbours_A": {"Si": [2.56, 2.56, 2.66, 2.72]}, "next_atom_beyond_those_A": 3.68, "Voronoi_volume_A3": 24.8, "from_the_nearest_Si_site_A": 0.25, "Bader_charge_e": -0.21, "moment_muB": 0.0}, "emptiest_Si_site_before_it_was_emptied": {"height_A": 1.98, "neighbours_A": {"Si": [2.36, 2.36, 2.36, 2.36]}, "next_atom_beyond_those_A": 3.85, "Voronoi_volume_A3": 20.0}, "nearest_atom_to_that_site_now_A": 1.9, "Sb_to_that_A": 3.66, "levels": {"r²SCAN": {"highest_filled": {"eV": 0.39, "share_near_the_defect": 0.47}, "lowest_empty": {"eV": 0.68, "share_near_the_defect": 0.44}}}, "over_the_lowest_form_eV": {"r²SCAN": 0.77}}, {"form": "E", "Sb": {"height_A": 1.97, "neighbours_A": {"Si": [2.56, 2.56, 2.56, 2.56]}, "next_atom_beyond_those_A": 3.87, "Voronoi_volume_A3": 23.9, "from_the_nearest_Si_site_A": 0.01, "Bader_charge_e": -0.41, "moment_muB": -0.0}, "emptiest_Si_site_before_it_was_emptied": {"height_A": 1.19, "neighbours_A": {"Si": [2.36, 2.36, 2.36, 2.38]}, "next_atom_beyond_those_A": 3.85, "Voronoi_volume_A3": 20.5}, "nearest_atom_to_that_site_now_A": 2.1, "Sb_to_that_A": 4.51, "levels": {"r²SCAN": {"highest_filled": {"eV": 0.61, "share_near_the_defect": 0.49}, "lowest_empty": {"eV": 0.81, "share_near_the_defect": 0.42}, "cell_moment_muB": -1.0}}, "over_the_lowest_form_eV": {"r²SCAN": 1.16}}], "main_hops": [{"hop": 1, "between_forms": ["one that isn't listed", "A"], "atoms_that_move_A": [["Si", 2.19], ["Si", 1.88]], "Si_at_the_top": {"height_A": 1.61, "neighbours_A": {"Si": [2.61, 2.68, 2.7, 2.71, 2.76, 2.8]}, "next_atom_beyond_those_A": 3.84, "Voronoi_volume_A3": 20.2, "Bader_charge_e": 0.17, "moment_muB": -0.0}, "levels": {"r²SCAN": {"highest_filled": {"eV": 0.21, "share_near_the_defect": 0.52}, "lowest_empty": {"eV": 0.71, "share_near_the_defect": 0.48}}}, "top_over_the_lowest_form_eV": {"r²SCAN": 1.18}}, {"hop": 2, "between_forms": ["E", "D"], "atoms_that_move_A": [["Si", 1.8]], "Si_at_the_top": {"height_A": 1.57, "neighbours_A": {"Si": [2.61, 2.62, 2.63, 2.69, 2.84, 2.92]}, "next_atom_beyond_those_A": 3.79, "Voronoi_volume_A3": 20.3, "Bader_charge_e": 0.17, "moment_muB": 0.02}, "levels": {"r²SCAN": {"highest_filled": {"eV": 0.29, "share_near_the_defect": 0.5}, "lowest_empty": {"eV": 0.71, "share_near_the_defect": 0.46}, "cell_moment_muB": 0.5}, "HSE06": {"highest_filled": {"eV": 0.47, "share_near_the_defect": 0.53}, "lowest_empty": {"eV": 1.01, "share_near_the_defect": 0.48}, "cell_moment_muB": 0.5}}, "top_over_its_two_ends_eV": {"r²SCAN": [0.08, 0.46]}, "top_over_the_lowest_form_eV": {"r²SCAN": 1.24}}], "lowest_route_along_[1-10]": {"hops_in_a_repeat": 8, "repeat_A": {"[1-10]": 1.93, "[11-2]": 3.33}, "highest_hop": 2, "migration_barrier_eV": {"r²SCAN": 1.24, "HSE06": 1.26, "DD-PBE0": 1.18, "PBEsol": 1.01}}, "lowest_route_along_[11-2]": {"hops_in_a_repeat": 8, "repeat_A": {"[1-10]": 1.93, "[11-2]": 3.33}, "highest_hop": 2, "migration_barrier_eV": {"r²SCAN": 1.24, "HSE06": 1.26, "DD-PBE0": 1.18, "PBEsol": 1.01}}}], "result": {"in the perfect crystal": {"migration_barrier_eV": {"r²SCAN": 1.23, "HSE06": 1.25, "DD-PBE0": 1.15, "PBEsol": 0.88}}, "along [1-10]": {"migration_barrier_eV": {"r²SCAN": 1.24, "HSE06": 1.26, "DD-PBE0": 1.18, "PBEsol": 1.01}}, "along [11-2]": {"migration_barrier_eV": {"r²SCAN": 1.24, "HSE06": 1.26, "DD-PBE0": 1.18, "PBEsol": 1.01}}, "segregation_energy_eV_negative_if_bound": {"r²SCAN": -0.15, "HSE06": -0.11, "DD-PBE0": -0.17, "PBEsol": -0.27}, "easiest_top_over_the_lowest_state_in_the_perfect_crystal_eV": {"r²SCAN": 1.09, "HSE06": 1.15, "DD-PBE0": 1.01, "PBEsol": 0.73}, "easiest_direction_less_the_perfect_crystal_eV": {"r²SCAN": 0.01, "HSE06": 0.01, "DD-PBE0": 0.03, "PBEsol": 0.12}, "agreement": "In PBEsol the migration barrier is higher along the boundary. In r²SCAN, HSE06 and DD-PBE0 the difference is within 0.05 eV of zero. They span 0.11 eV, or 92% of the largest.", "with_the_segregation_energy_counted": {"about": "That difference plus the segregation energy is the change in the activation energy of the flux that this defect carries, while it's dilute and in equilibrium with the perfect crystal. A strongly bound one soon fills its sites, and then gains less. Another defect may carry more.", "easiest_direction_less_the_perfect_crystal_eV": {"r²SCAN": -0.14, "HSE06": -0.1, "DD-PBE0": -0.14, "PBEsol": -0.15}, "agreement": "The methods agree on the sign. In r²SCAN, HSE06, DD-PBE0 and PBEsol that flux has a lower activation energy along the boundary. They span 0.05 eV, or 33% of the largest."}, "log10_rates": {"about": "The common logarithm of (kT/h) exp(−E/kT), per second, with that migration barrier as E. The prefactor is assumed, and entropies and correlation are left out, so it may be off by a few powers of ten. It's for a defect that is already there.", "at_400_C": {"easiest direction": {"r²SCAN": 3.9, "HSE06": 3.7, "DD-PBE0": 4.3, "PBEsol": 5.6, "spread": 1.9}, "perfect crystal": {"r²SCAN": 3.9, "HSE06": 3.8, "DD-PBE0": 4.5, "PBEsol": 6.6, "spread": 2.8}}, "at_1000_C": {"easiest direction": {"r²SCAN": 8.5, "HSE06": 8.4, "DD-PBE0": 8.8, "PBEsol": 9.4, "spread": 1.0}, "perfect crystal": {"r²SCAN": 8.6, "HSE06": 8.5, "DD-PBE0": 8.9, "PBEsol": 9.9, "spread": 1.4}}}}, "structures": {"of": "Sb in place of Si, with one Si vacancy, at the boundary, relaxed in r²SCAN", "cell_A": [[11.549, 0.0, 0.0], [5.7745, 10.0017, 0.0], [0.0, 0.0, 31.4711]], "boundary_at_z_A": 15.74, "symbols": "Si Si Si Si Si Si Si Si Si Si Si Si Si Si Si Si Si Si Si Si Si Si Si Si Si Si Si Si Si Si Si Si Si Si Si Si Si Si Si Si Si Si Si Si Si Si Si Si Si Si Si Si Si Si Si Si Si Si Si Si Si Si Si Si Si Si Si Si Si Si Si Si Si Si Si Si Si Si Si Si Si Si Si Si Si Si Si Si Si Si Si Si Si Si Si Si Si Si Si Si Si Si Si Si Si Si Si Si Si Si Si Si Si Si Si Si Si Si Si Si Si Si Si Si Si Si Si Si Si Si Si Si Si Si Si Si Si Si Si Si Si Si Si Si Si Si Si Si Si Si Si Si Si Si Si Si Si Si Si Si Si Si Si Si Si Si Si Si Si Si Si Si Si Si Si Si Si Si Sb", "lowest_form_A": [[3.85, 1.11, 1.19], [1.92, 0.0, 1.98], [1.92, 0.0, 29.49], [3.85, 1.11, 30.28], [5.77, 4.44, 1.19], [3.85, 3.33, 1.98], [3.85, 3.33, 29.49], [5.77, 4.44, 30.28], [7.7, 7.78, 1.19], [5.77, 6.67, 1.98], [5.77, 6.67, 29.49], [7.7, 7.78, 30.28], [7.7, 1.11, 1.19], [5.77, 0.0, 1.98], [5.77, 0.0, 29.49], [7.7, 1.11, 30.28], [9.62, 4.44, 1.19], [7.7, 3.33, 1.98], [7.7, 3.33, 29.49], [9.62, 4.44, 30.28], [11.55, 7.78, 1.19], [9.62, 6.67, 1.98], [9.62, 6.67, 29.49], [11.55, 7.78, 30.28], [11.55, 1.11, 1.19], [9.62, 0.0, 1.98], [9.62, 0.0, 29.49], [11.55, 1.11, 30.28], [13.47, 4.44, 1.19], [11.55, 3.33, 1.98], [11.55, 3.33, 29.49], [13.47, 4.44, 30.28], [15.4, 7.78, 1.19], [13.47, 6.67, 1.98], [13.47, 6.67, 29.49], [15.4, 7.78, 30.28], [1.92, 0.03, 4.34], [1.93, 2.25, 5.13], [1.93, 2.27, 7.5], [3.85, 1.22, 8.39], [3.86, 1.35, 10.82], [1.95, 0.07, 11.41], [1.9, -0.15, 13.74], [1.92, 2.12, 17.03], [1.91, -0.12, 17.72], [1.92, -0.08, 20.07], [3.85, 1.04, 20.84], [3.85, 1.06, 23.2], [1.93, 2.18, 23.99], [1.92, 2.2, 26.35], [1.93, -0.03, 27.13], [3.85, 3.36, 4.34], [3.85, 5.58, 5.12], [3.85, 5.59, 7.48], [5.77, 4.49, 8.27], [5.77, 4.53, 10.63], [3.86, 3.66, 11.72], [3.87, 5.25, 14.14], [3.86, 5.36, 16.67], [3.87, 3.25, 17.72], [3.86, 3.27, 20.07], [5.78, 4.39, 20.85], [5.78, 4.4, 23.21], [3.85, 5.51, 23.99], [3.85, 5.53, 26.35], [3.85, 3.31, 27.14], [5.78, 6.69, 4.33], [5.78, 8.91, 5.11], [5.78, 8.93, 7.47], [7.71, 7.83, 8.24], [7.74, 7.86, 10.58], [5.82, 6.76, 11.36], [5.76, 6.61, 13.7], [5.72, 8.82, 14.55], [5.75, 8.8, 16.91], [5.72, 6.54, 17.62], [5.75, 6.58, 20.0], [7.68, 7.69, 20.82], [7.69, 7.72, 23.19], [5.77, 8.84, 23.98], [5.77, 8.86, 26.34], [5.77, 6.64, 27.14], [5.77, 0.03, 4.33], [5.77, 2.25, 5.13], [5.77, 2.27, 7.5], [7.69, 1.15, 8.26], [7.69, 1.15, 10.62], [5.75, 0.08, 11.43], [5.78, -0.04, 13.78], [5.72, 2.16, 14.57], [5.79, 2.12, 16.92], [5.78, -0.1, 17.71], [5.78, -0.07, 20.06], [7.7, 1.05, 20.84], [7.7, 1.07, 23.2], [5.77, 2.18, 23.99], [5.77, 2.2, 26.35], [5.77, -0.03, 27.13], [7.7, 3.36, 4.34], [7.7, 5.58, 5.12], [7.7, 5.6, 7.48], [9.62, 4.48, 8.26], [9.62, 4.47, 10.61], [7.68, 3.37, 11.4], [7.62, 3.3, 13.75], [7.69, 5.52, 14.52], [7.7, 5.49, 16.89], [7.7, 3.27, 17.7], [7.7, 3.28, 20.06], [9.62, 4.39, 20.85], [9.62, 4.4, 23.21], [7.7, 5.51, 24.0], [7.7, 5.53, 26.35], [7.7, 3.31, 27.14], [9.62, 6.71, 4.35], [9.62, 8.94, 5.14], [9.63, 8.99, 7.52], [11.54, 7.83, 8.25], [11.51, 7.87, 10.6], [9.62, 6.7, 11.38], [9.63, 6.62, 13.74], [9.63, 8.82, 14.54], [9.62, 8.81, 16.92], [9.62, 6.59, 17.7], [9.62, 6.6, 20.05], [11.57, 7.7, 20.81], [11.56, 7.72, 23.18], [9.62, 8.84, 23.97], [9.62, 8.86, 26.33], [9.62, 6.64, 27.14], [9.62, 0.02, 4.33], [9.62, 2.24, 5.12], [9.62, 2.25, 7.48], [11.55, 1.15, 8.26], [11.55, 1.15, 10.62], [9.62, 0.03, 11.39], [9.61, -0.03, 13.74], [9.58, 2.18, 14.55], [9.62, 2.15, 16.92], [9.62, -0.07, 17.7], [9.62, -0.06, 20.06], [11.55, 1.05, 20.84], [11.55, 1.07, 23.2], [9.62, 2.18, 23.99], [9.62, 2.2, 26.35], [9.62, -0.02, 27.14], [11.55, 3.36, 4.34], [11.55, 5.58, 5.13], [11.54, 5.6, 7.49], [13.48, 4.49, 8.28], [13.48, 4.52, 10.64], [11.55, 3.38, 11.39], [11.49, 3.32, 13.73], [11.56, 5.52, 14.52], [11.55, 5.49, 16.89], [11.53, 3.28, 17.7], [11.54, 3.28, 20.06], [13.48, 4.38, 20.84], [13.47, 4.4, 23.2], [11.55, 5.51, 23.99], [11.55, 5.53, 26.35], [11.55, 3.31, 27.14], [13.47, 6.69, 4.33], [13.47, 8.91, 5.12], [13.47, 8.93, 7.47], [15.4, 7.82, 8.25], [15.4, 7.82, 10.6], [13.43, 6.75, 11.36], [13.5, 6.59, 13.7], [13.49, 8.81, 14.54], [13.49, 8.8, 16.9], [13.53, 6.54, 17.61], [13.5, 6.58, 19.99], [15.4, 7.71, 20.82], [15.4, 7.73, 23.19], [13.48, 8.85, 23.98], [13.47, 8.86, 26.34], [13.47, 6.64, 27.14], [2.25, 2.29, 14.47]], "top_of_the_easiest_route_A": [[3.85, 1.11, 1.19], [1.92, 0.0, 1.98], [1.92, 0.0, 29.49], [3.85, 1.11, 30.28], [5.77, 4.44, 1.19], [3.85, 3.33, 1.98], [3.85, 3.33, 29.49], [5.77, 4.44, 30.28], [7.7, 7.78, 1.19], [5.77, 6.67, 1.98], [5.77, 6.67, 29.49], [7.7, 7.78, 30.28], [7.7, 1.11, 1.19], [5.77, 0.0, 1.98], [5.77, 0.0, 29.49], [7.7, 1.11, 30.28], [9.62, 4.44, 1.19], [7.7, 3.33, 1.98], [7.7, 3.33, 29.49], [9.62, 4.44, 30.28], [11.55, 7.78, 1.19], [9.62, 6.67, 1.98], [9.62, 6.67, 29.49], [11.55, 7.78, 30.28], [11.55, 1.11, 1.19], [9.62, 0.0, 1.98], [9.62, 0.0, 29.49], [11.55, 1.11, 30.28], [13.47, 4.44, 1.19], [11.55, 3.33, 1.98], [11.55, 3.33, 29.49], [13.47, 4.44, 30.28], [15.4, 7.78, 1.19], [13.47, 6.67, 1.98], [13.47, 6.67, 29.49], [15.4, 7.78, 30.28], [1.94, -0.01, 4.34], [1.94, 2.21, 5.12], [1.96, 2.21, 7.48], [3.89, 1.1, 8.25], [3.94, 1.11, 10.6], [1.97, -0.01, 11.22], [2.18, 2.45, 14.63], [1.85, 2.27, 16.96], [1.88, 0.03, 17.69], [1.88, 0.02, 20.06], [3.8, 1.14, 20.85], [3.81, 1.13, 23.21], [1.89, 2.24, 23.99], [1.9, 2.24, 26.35], [1.91, 0.01, 27.14], [3.87, 3.32, 4.33], [3.87, 5.54, 5.13], [3.88, 5.53, 7.49], [5.81, 4.43, 8.27], [5.83, 4.41, 10.63], [4.07, 3.22, 11.66], [4.73, 2.89, 14.17], [3.94, 5.36, 14.58], [3.79, 5.6, 16.94], [3.75, 3.4, 17.79], [3.78, 3.38, 20.12], [5.72, 4.47, 20.86], [5.74, 4.46, 23.22], [3.81, 5.58, 23.99], [3.83, 5.57, 26.35], [3.83, 3.34, 27.14], [5.79, 6.66, 4.34], [5.79, 8.88, 5.12], [5.8, 8.87, 7.48], [7.73, 7.75, 8.25], [7.73, 7.72, 10.6], [5.8, 6.64, 11.41], [5.76, 6.62, 13.77], [5.58, 8.81, 14.61], [5.7, 8.91, 16.97], [5.73, 6.68, 17.73], [5.73, 6.69, 20.08], [7.66, 7.8, 20.85], [7.67, 7.8, 23.21], [5.74, 8.91, 23.99], [5.76, 8.9, 26.35], [5.76, 6.68, 27.14], [5.79, -0.01, 4.33], [5.79, 2.21, 5.11], [5.81, 2.21, 7.47], [7.73, 1.1, 8.26], [7.72, 1.1, 10.62], [5.82, -0.06, 11.41], [5.74, 0.18, 13.75], [5.53, 2.36, 16.68], [5.69, 0.14, 17.61], [5.71, 0.07, 20.0], [7.64, 1.15, 20.83], [7.66, 1.14, 23.19], [5.74, 2.24, 23.99], [5.75, 2.23, 26.35], [5.76, 0.01, 27.14], [7.72, 3.33, 4.33], [7.72, 5.54, 5.12], [7.74, 5.53, 7.48], [9.68, 4.42, 8.27], [9.7, 4.42, 10.63], [7.76, 3.33, 11.42], [7.5, 3.32, 13.75], [7.7, 5.55, 14.53], [7.65, 5.59, 16.9], [7.54, 3.35, 17.6], [7.61, 3.35, 19.99], [9.54, 4.46, 20.82], [9.57, 4.46, 23.18], [7.66, 5.58, 24.0], [7.68, 5.57, 26.35], [7.68, 3.34, 27.14], [9.65, 6.65, 4.34], [9.65, 8.88, 5.13], [9.66, 8.86, 7.49], [11.59, 7.75, 8.27], [11.62, 7.72, 10.63], [9.67, 6.64, 11.39], [9.66, 6.62, 13.74], [9.78, 8.82, 14.57], [9.58, 8.9, 16.93], [9.58, 6.68, 17.71], [9.58, 6.69, 20.06], [11.5, 7.84, 20.81], [11.51, 7.81, 23.18], [9.59, 8.91, 24.0], [9.6, 8.9, 26.35], [9.6, 6.68, 27.14], [9.64, -0.01, 4.33], [9.64, 2.21, 5.11], [9.65, 2.21, 7.46], [11.57, 1.1, 8.24], [11.56, 1.11, 10.6], [9.64, -0.02, 11.4], [9.55, 0.03, 13.75], [9.54, 2.26, 14.53], [9.52, 2.26, 16.9], [9.54, 0.04, 17.71], [9.56, 0.03, 20.07], [11.5, 1.13, 20.84], [11.51, 1.13, 23.2], [9.59, 2.24, 23.98], [9.6, 2.23, 26.34], [9.6, 0.01, 27.14], [11.57, 3.32, 4.33], [11.59, 5.54, 5.14], [11.62, 5.52, 7.52], [13.56, 4.4, 8.36], [13.65, 4.35, 10.76], [11.64, 3.32, 11.44], [11.62, 3.31, 13.8], [11.58, 5.54, 14.55], [11.51, 5.58, 16.92], [11.45, 3.36, 17.71], [11.48, 3.36, 20.06], [13.4, 4.49, 20.86], [13.42, 4.47, 23.21], [11.5, 5.59, 23.98], [11.52, 5.57, 26.34], [11.53, 3.35, 27.13], [13.49, 6.66, 4.34], [13.49, 8.88, 5.12], [13.5, 8.87, 7.48], [15.42, 7.76, 8.27], [15.43, 7.75, 10.62], [13.54, 6.61, 11.44], [13.55, 6.6, 13.79], [13.41, 8.92, 14.52], [13.39, 8.96, 16.9], [13.41, 6.73, 17.7], [13.42, 6.71, 20.05], [15.35, 7.81, 20.85], [15.36, 7.8, 23.2], [13.44, 8.91, 23.98], [13.45, 8.9, 26.34], [13.45, 6.68, 27.13], [1.91, 0.03, 13.78]]}, "run_times": ["search for forms and paths on the learned potential PET-MAD (179 atoms): 923 s on 16 vCPUs (AMD EPYC 9755).", "r²SCAN relaxations of forms, paths and saddles in the DFT code, 5 runs (179 atoms): 40 to 73 s each on one H100.", "search for forms and paths on the learned potential PET-MAD, 12 runs (179 to 215 atoms): 2 to 736 s each on 8 vCPUs (AMD EPYC 9755).", "force constants on the learned potential PET-MAD, from which DFT's optimiser starts (179 atoms): 110 s on 8 vCPUs (AMD EPYC 9755).", "r²SCAN single point, with a search for lower electronic states, in the DFT code, 14 runs (179 to 216 atoms): 214 to 2,348 s each on 8 vCPUs (AMD EPYC, AMD EPYC 9755, Intel Xeon).", "HSE06 stresses of the perfect crystal, for its lattice, in the DFT code (2 atoms): 7 s on 16 vCPUs (AMD EPYC).", "HSE06 single point, with a search for lower electronic states, in the DFT code, 7 runs (179 to 216 atoms): 25 to 43 s each on one H100.", "r²SCAN electronic permittivity of the perfect crystal (2 atoms): 3 s on 16 vCPUs (AMD EPYC).", "DD-PBE0 stresses of the perfect crystal, for its lattice, in the DFT code (2 atoms): 12 s on 16 vCPUs (AMD EPYC).", "DD-PBE0 single point, with a search for lower electronic states, in the DFT code, 6 runs (179 to 215 atoms): 22 to 58 s each on one H100.", "PBEsol stresses of the perfect crystal, for its lattice, in the DFT code (2 atoms): 3 s on 16 vCPUs (AMD EPYC).", "PBEsol single point, with a search for lower electronic states, in the DFT code, 7 runs (179 to 216 atoms): 182 to 713 s each on 8 vCPUs (AMD EPYC, AMD EPYC 9755, Intel Xeon).", "r²SCAN band edges of the perfect crystal (2 atoms): 3 s on 16 vCPUs (AMD EPYC).", "HSE06 band edges of the perfect crystal (2 atoms): 5 s on 16 vCPUs (AMD EPYC).", "DD-PBE0 band edges of the perfect crystal (2 atoms): 5 s on 16 vCPUs (AMD EPYC).", "PBEsol band edges of the perfect crystal (2 atoms): 3 s on 16 vCPUs (AMD EPYC).", "r²SCAN relaxations of forms, paths and saddles in the DFT code, 17 runs (215 atoms): 323 to 19,548 s each on 8 vCPUs (AMD EPYC 9755).", "DD-PBE0 single point, with a search for lower electronic states, in the DFT code (216 atoms): 28 s on one H200."]}